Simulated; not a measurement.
{"formula": "CeZrGe2O8", "space_group": "I-4m2", "property": "spin–orbit splittings at the band edges", "method": {"name": "r²SCAN with spin–orbit coupling", "program": "dft", "known_error": "In our tests on 11 semiconductors with no atom heavier than tellurium, r²SCAN's split-off energies were typically 5% under the measured ones (in Carrier and Wei, arXiv:cond-mat/0403409), while its gaps are usually too narrow, and its spin splittings have had only one test against measurement (Sakano et al., arXiv:1205.3005)."}, "notes": ["The bands, and so the gap, were made self-consistent with spin–orbit coupling, with no atom moved.", "Coordinates of k are in the reciprocal axes of the conventional cell.", "The remaining notes are on the crystal's structure and ground state.", "The gap in r²SCAN is typically 20 to 30% too narrow, by our tests."], "values": {"r²SCAN_gap_without_the_coupling_eV": 2.28, "r²SCAN_gap_with_the_coupling_eV": 2.12, "valence_top_at": "zone-boundary point k = (1, 0, 0)", "conduction_bottom_at": "near k = (0.25, 0.17, 0.58)", "valence_spin_splitting_meV": 0, "valence_spin_splitting_coefficient_α_eV_Å": "under 0.05", "conduction_spin_splitting_meV": 20}, "structure": {"cell": {"a": 6.901, "c": 6.37}, "sites": [["Ce", "2a", 0, 0, 0], ["Zr", "2c", 0, 0.5, 0.25], ["Ge", "2b", 0, 0, 0.5], ["Ge", "2d", 0, 0.5, 0.75], ["O", "8i", 0.1933, 0, 0.679], ["O", "8i", 0.3208, 0, 0.0568]], "relaxed_in": "r²SCAN", "starting_structure": "a calculated one from the Alexandria database"}, "ground_state": {"method": "r²SCAN", "program": "dft", "energy_above_hull_meV_per_atom": 53, "magnetic_order": "none"}, "notes_on_the_results": {"notes": ["Without the coupling, the conduction edge at the zone-boundary point k = (0.5, 0.5, 0.5) has three levels within 59 meV. With it, the second pair of levels there lies 17 meV higher than the first, and the third 201 meV higher. The closest fit to one threefold level has a split-off energy of 213 meV, with the reverse of the coupling's sign in p orbitals. That doesn't count as a value, since they may be unrelated f levels of Ce.", "Without the coupling, the valence edge isn't a threefold level that lies clear of the other bands, so it gets no split-off energy.", "Spins at the valence edge: the band's two branches lie within 1 meV of each other. Near the zone-boundary point k = (1, 0, 0) they have no splitting that is linear in k, or one with a coefficient under 0.05 eV Å. The fit gives about 0.010, which is too small to be resolved here.", "Spins at the conduction edge: the next level's spin isn't opposed to the edge's. The edge and the nearest level with an opposed spin lie 20 meV apart. The edge is a valley away from the k-points at which time reversal makes them meet, so it has no linear coefficient."]}, "run_times": {"this_property": ["r²SCAN+SOC single point with band energies (12 atoms, 4×4×4 k-mesh, with a search for the band edges over many further k-points): 34 s on 16 vCPUs (Intel Xeon)."]}}